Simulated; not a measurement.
{"formula": "Ac3MoN5", "space_group": "I4/mcm", "property": "effective masses", "method": {"name": "r²SCAN without spin–orbit coupling or phonons, as the bare bands' conductivity masses, averaged over each edge's carriers at 300 K", "program": "The DFT code and BoltzTraP2 26.3.1", "known_error": "In our tests against HSE06 with spin–orbit coupling, r²SCAN's mean masses were 8% off for the electrons of 12 semiconductors and 13% off for the holes of nine, which were mostly too light."}, "notes": ["A carrier's mass is the harmonic mean over directions.", "The distance to the next band is the least at one k-point, among the states within 0.1 eV of the edge.", "Spin–orbit coupling on its heavy atoms can change the masses markedly.", "Coordinates of k are in the reciprocal axes of the conventional cell.", "The remaining notes are on the crystal's structure and ground state.", "With spin–orbit coupling a gap in r²SCAN is usually too narrow, so it needn't be nearer the real one than the gap without."], "caution": "Some of these results are doubtful; see the notes after them.", "structure": {"cell": {"a": 7.204, "c": 11.937}, "sites": [["Ac", "4a", 0, 0, 0.25], ["Ac", "8h", 0.1789, 0.6789, 0], ["Mo", "4b", 0, 0.5, 0.25], ["N", "4c", 0, 0, 0], ["N", "16l", 0.1444, 0.6444, 0.3446]], "relaxed_in": "r²SCAN", "starting_structure": "a calculated one from the Alexandria database"}, "values": {"electron_mass_mₑ": 1.1, "electron_masses_by_direction_mₑ": {"in the ab plane": 0.83, "along c": 2.9}, "electron_density_of_states_mass_mₑ": 1.6, "effective_density_of_conduction_states_at_300_K_per_cm3": 5.3e+19, "conduction_bottom_at": "near k = (0, 0, 0.64)", "distance_to_the_next_conduction_band_eV": 0.46, "hole_mass_mₑ": 0.82, "hole_masses_by_direction_mₑ": {"in the ab plane": 0.56, "along c": 19}, "hole_density_of_states_mass_mₑ": 4.7, "effective_density_of_valence_states_at_300_K_per_cm3": 2.6e+20, "valence_top_at": "zone-boundary point k = (0, 0, 1)", "distance_to_the_next_valence_band_eV": 0.0}, "ground_state": {"method": "r²SCAN", "program": "dft", "energy_above_hull_meV_per_atom": 0, "magnetic_order": "none"}, "notes_on_the_results": {"notes": ["Two bands meet at the valence top, to within 5 meV.", "With spin–orbit coupling the valence top is at Γ, so the holes' masses may differ from these.", "The remaining notes are on the crystal's structure and ground state.", "At its size, the gap in r²SCAN is typically 20 to 40% too narrow, by our tests, and can be under half the real one."]}, "run_times": {"this_property": ["r²SCAN single point with band energies, 2 runs (18 atoms, 75 k-points): 18 s (bands at 2 k-points) and 24 s (bands at 27 k-points) on 4 vCPUs (Intel Xeon).", "r²SCAN single point with band energies, 5 runs (18 atoms, 75 k-points): from 32 s (bands at 146 k-points) to 73 s (bands at 320 k-points) on 16 vCPUs (Intel Xeon), summing to 4.0 min.", "BoltzTraP2, band interpolation and Boltzmann transport (18 atoms, 5 bands, 643 irreducible k-points): 12 s on 4 vCPUs (Intel Xeon).", "Together these used 68 vCPU-minutes."]}}